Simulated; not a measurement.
{"series": "Competing phases: rutile TiO₂ with 1 La for Ti in 16 formula units, made neutral, in the lowest arrangement found, stress-free", "what_changes": "what makes it neutral", "about": "These values are gathered from the members' own records, and the series may have further members that aren't given here. A pair of members is compared in the methods that have both. The methods disagree on it if two put it in opposite orders, each by more than any stated margin, and it's otherwise too close to tell if one is within that margin. Signs are counted likewise. A percentage is null where the mean size is within the margin. Agreement between methods doesn't show that they're right.", "quantities": [{"quantity": "the anatase phase's energy over the rutile one's, in meV per formula unit", "methods_and_checks": ["DFT in VASP at 0 K, in small ordered cells, from structures that the learned potential PET-MAD proposed. Each functional has its own relaxations, but for HSE06, which is on the r²SCAN+rVV10 structures. Of the checks against measurements that bear on such cells, r²SCAN+rVV10 passed none and missed 1, as the members' records say. A doped cell is one arrangement in one shape of cell, either of which can decide the sign of a change. Every method here puts undoped anatase, brookite and α-PbO₂-type TiO₂ below rutile, though all three are measured to lie above it."], "members": [{"member": "1 Cl for O", "note": "The anatase cell ends in another form in PBEsol than in r²SCAN+rVV10 and the LDA, so their values are for different structures, in which some distances differ by about 2.9 Å or more, even at one volume. HSE06's energy for the anatase cell isn't for the form that r²SCAN+rVV10 kept, but for another of that functional's relaxed forms, which HSE06 puts 24 meV per formula unit lower.", "r²SCAN+rVV10": 38.8, "PBEsol": -15.1, "LDA": 6.5, "HSE06": -55.3}, {"member": "1 F for O", "note": "The rutile cell is partly rebuilt, since its framework has 2 bonds that the ideal phase lacks. ", "r²SCAN+rVV10": -22.8, "PBEsol": -79.8, "LDA": -48.6, "HSE06": -121.6}, {"member": "1 P for Ti", "note": "The rutile cell is partly rebuilt, since its framework has 1 bond that the ideal phase lacks. ", "r²SCAN+rVV10": -6.2, "PBEsol": -59.7, "LDA": -36.2, "HSE06": -90.5}, {"member": "1 Sb for Ti", "note": "As the cell repeats, its added Sb and La atoms form endless rows of sites under 4.7 Å apart. The rutile cell is partly rebuilt, since its framework has 2 bonds that the ideal phase lacks. ", "r²SCAN+rVV10": 23.4, "PBEsol": -39.8, "LDA": -7.2, "HSE06": -72.5}, {"member": "1 Ta for Ti", "note": "The rutile cell is partly rebuilt, since its framework has 1 bond that the ideal phase lacks. ", "r²SCAN+rVV10": 0.8, "PBEsol": -59.2, "LDA": -25.4, "HSE06": -101.2}, {"member": "1 V for Ti", "note": "The rutile cell is partly rebuilt, since its framework has 2 bonds that the ideal phase lacks. ", "r²SCAN+rVV10": -2.6, "PBEsol": -58.0, "LDA": -30.3, "HSE06": -95.1}, {"member": "1 interstitial H", "note": "The rutile cell is partly rebuilt, since its framework has 2 bonds that the ideal phase lacks. ", "r²SCAN+rVV10": -2.4, "PBEsol": -58.8, "LDA": -26.5, "HSE06": -99.2}, {"member": "1 interstitial Li", "note": "The rutile cell is partly rebuilt, since its framework has 2 bonds that the ideal phase lacks. ", "r²SCAN+rVV10": -22.1, "PBEsol": -76.1, "LDA": -44.9, "HSE06": -118.7}], "agreement": {"margin": 1.5, "all methods": {"on_each_member's_sign": {"agree": 5, "disagree": 2, "too_close_to_tell": 1}, "on_each_pair's_order": {"agree": 21, "disagree": 6, "too_close_to_tell": 1}}, "PBEsol against r²SCAN+rVV10": {"on_each_member's_sign": {"agree": 5, "disagree": 2, "too_close_to_tell": 1}, "on_each_pair's_order": {"agree": 22, "disagree": 0, "too_close_to_tell": 6}, "mean_difference": -56.7, "mean_absolute_difference_as_percent_of_the_mean_size": 380.7, "mean_absolute_difference_in_changes_between_members_as_percent_of_their_mean_size": 15.9}, "LDA against r²SCAN+rVV10": {"on_each_member's_sign": {"agree": 6, "disagree": 1, "too_close_to_tell": 1}, "on_each_pair's_order": {"agree": 25, "disagree": 0, "too_close_to_tell": 3}, "mean_difference": -27.4, "mean_absolute_difference_as_percent_of_the_mean_size": 184.3, "mean_absolute_difference_in_changes_between_members_as_percent_of_their_mean_size": 16.6}, "HSE06 against r²SCAN+rVV10": {"on_each_member's_sign": {"agree": 5, "disagree": 2, "too_close_to_tell": 1}, "on_each_pair's_order": {"agree": 21, "disagree": 5, "too_close_to_tell": 2}, "mean_difference": -95.1, "mean_absolute_difference_as_percent_of_the_mean_size": 639.0, "mean_absolute_difference_in_changes_between_members_as_percent_of_their_mean_size": 24.2}}}, {"quantity": "the α-PbO₂-type phase's energy over the rutile one's, in meV per formula unit", "methods_and_checks": ["DFT in VASP at 0 K, in small ordered cells, from structures that the learned potential PET-MAD proposed. Each functional has its own relaxations, but for HSE06, which is on the r²SCAN+rVV10 structures. Of the checks against measurements that bear on such cells, r²SCAN+rVV10 passed none and missed 1, as the members' records say. A doped cell is one arrangement in one shape of cell, either of which can decide the sign of a change. Every method here puts undoped anatase, brookite and α-PbO₂-type TiO₂ below rutile, though all three are measured to lie above it."], "members": [{"member": "1 Cl for O", "note": "The α-PbO₂-type cell is partly rebuilt, since its framework has 3 bonds that the ideal phase lacks.", "r²SCAN+rVV10": -43.2, "PBEsol": -30.7, "LDA": -47.2, "HSE06": -15.4}, {"member": "1 F for O", "note": "The rutile cell is partly rebuilt, since its framework has 2 bonds that the ideal phase lacks. The α-PbO₂-type cell is partly rebuilt, since its framework has 2 bonds that the ideal phase lacks.", "r²SCAN+rVV10": -53.6, "PBEsol": -44.2, "LDA": -53.7, "HSE06": -34.7}, {"member": "1 P for Ti", "note": "The rutile cell is partly rebuilt, since its framework has 1 bond that the ideal phase lacks. The α-PbO₂-type cell is partly rebuilt, since its framework has 2 bonds that the ideal phase lacks.", "r²SCAN+rVV10": -65.5, "PBEsol": -49.9, "LDA": -68.9, "HSE06": -40.4}, {"member": "1 Sb for Ti", "note": "As the cell repeats, its added Sb and La atoms form endless rows of sites under 4.7 Å apart. The rutile cell is partly rebuilt, since its framework has 2 bonds that the ideal phase lacks. The α-PbO₂-type cell is partly rebuilt, since its framework has 2 bonds that the ideal phase lacks.", "r²SCAN+rVV10": -62.3, "PBEsol": -53.6, "LDA": -62.9, "HSE06": -43.8}, {"member": "1 Ta for Ti", "note": "The rutile cell is partly rebuilt, since its framework has 1 bond that the ideal phase lacks. The α-PbO₂-type cell is partly rebuilt, since its framework has 3 bonds that the ideal phase lacks.", "r²SCAN+rVV10": -73.3, "PBEsol": -62.8, "LDA": -80.4, "HSE06": -49.2}, {"member": "1 V for Ti", "note": "The rutile cell is partly rebuilt, since its framework has 2 bonds that the ideal phase lacks. The α-PbO₂-type cell is partly rebuilt, since its framework has 2 bonds that the ideal phase lacks.", "r²SCAN+rVV10": -52.9, "PBEsol": -41.9, "LDA": -52.6, "HSE06": -32.2}], "agreement": {"margin": 1.5, "all methods": {"on_each_member's_sign": {"agree": 6, "disagree": 0}, "on_each_pair's_order": {"agree": 13, "disagree": 1, "too_close_to_tell": 1}}, "PBEsol against r²SCAN+rVV10": {"on_each_member's_sign": {"agree": 6, "disagree": 0}, "on_each_pair's_order": {"agree": 13, "disagree": 1, "too_close_to_tell": 1}, "mean_difference": 11.3, "mean_absolute_difference_as_percent_of_the_mean_size": 19.3, "mean_absolute_difference_in_changes_between_members_as_percent_of_their_mean_size": 22.5}, "LDA against r²SCAN+rVV10": {"on_each_member's_sign": {"agree": 6, "disagree": 0}, "on_each_pair's_order": {"agree": 14, "disagree": 0, "too_close_to_tell": 1}, "mean_difference": -2.48, "mean_absolute_difference_as_percent_of_the_mean_size": 4.4, "mean_absolute_difference_in_changes_between_members_as_percent_of_their_mean_size": 26.1}, "HSE06 against r²SCAN+rVV10": {"on_each_member's_sign": {"agree": 6, "disagree": 0}, "on_each_pair's_order": {"agree": 13, "disagree": 1, "too_close_to_tell": 1}, "mean_difference": 22.5, "mean_absolute_difference_as_percent_of_the_mean_size": 38.5, "mean_absolute_difference_in_changes_between_members_as_percent_of_their_mean_size": 34.8}}}]}